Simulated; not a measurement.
{"formula": "Co2CrAl", "space_group": "Fm-3m", "property": "magnetocrystalline anisotropy and orbital moments", "method": {"name": "r²SCAN with spin–orbit coupling, by second variation with a local stand-in for r²SCAN's exchange–correlation kernel in the spins' response", "program": "dft", "known_error": "We haven't tested its orbital moments against measurements."}, "notes": ["Orbital moments are means over a site's atoms, within atomic spheres, in second variation, and positive where parallel to the atom's spin.", "The finest k-mesh has 729 points, with 39 empty bands and a smearing of 0.1 eV.", "The remaining notes are on the crystal's structure and ground state.", "r²SCAN puts the magnetic metals Cr, Fe and Co too low in energy beside many of their compounds, so one that has been made can seem unstable, most of all where that element is among its competing phases.", "r²SCAN can give a metal moments that are too large, or that the real one lacks, and can choose the wrong order."], "values": {"anisotropy_constant_MJ_per_m3": null, "spin_magnetisation_T": 0.77, "orbital_moments_μB": {"spins along a": {"Co": 0.015}}}, "measured": ["Measured: saturation moment per atom 0.388 μB (ground state).", "Measured: saturation moment per atom 0.325 μB (low temperature compared to Tc, SQUID magnetometry).", "Measured: saturation moment per atom 0.388 μB."], "structure": {"cell": {"a": 5.665}, "sites": [["Co", "8c", 0.25, 0.25, 0.25], ["Cr", "4a", 0, 0, 0], ["Al", "4b", 0.5, 0.5, 0.5]], "relaxed_in": "r²SCAN", "starting_structure": "a calculated one from the Materials Project"}, "ground_state": {"method": "r²SCAN", "program": "dft", "energy_above_hull_meV_per_atom": 74, "magnetic_order": "ferromagnetic"}, "notes_on_the_results": {"notes": ["Spin–orbit coupling is added to the collinear state by second variation. In r²SCAN the spin moments within atomic spheres are Co 0.90, Cr 1.53, Al −0.08 μB.", "The crystal and its order are cubic, so to second order in the coupling no direction is favoured. The fourth-order constant that is left isn't calculated. In a metal it is usually some hundredths of a MJ/m³, but can be much more where an atom has a large orbital moment."]}, "run_times": {"this_property": ["r²SCAN single point with force-theorem magnetic anisotropy (4 atoms, 9×9×9 k-mesh, spin-polarised): 18 s on 4 vCPUs (Intel Xeon)."]}}